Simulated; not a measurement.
{"material": "amorphous SiO₂/largely crystalline HfO₂ with an oxide layer of 75% Dy and 25% Zr", "family": "dipole layers between amorphous silica and largely crystalline hafnia", "design": {"dopant": "Dy", "codopant": "Zr", "share": 25}, "added_cations_1e14_per_cm2": {"Dy": 5.44, "Zr": 1.81}, "method": "Learned potentials made this structure. NEP89 quenched the two films, and PET-MAD relaxed them, and then, with every mass set to 25 u, melted the middle of the stack at 5000 K, held it at 3200 K for 4.5 ps, cooled it to 1400 K in 9 ps and then to 100 K, and relaxed it. r²SCAN in our DFT code at 500 eV (PAW, Γ point, dipole correction) then relaxed it for up to 12 steps, towards 0.12 eV/Å. Atoms tagged 0 stayed where the potentials put them, and those tagged 2 moved as one body. The undoped stacks' and crystalline oxides' values were calculated beforehand in our DFT code, with the same PAW files. A threshold shift is the vacuum step of a blank, which is the same stack with a layer of HfO₂, less this stack's. The learned potential is poor for open 4f shells, so it melted Y in place of Dy, and only the DFT relaxation tells the two apart. There Dy is trivalent, with its 4f electrons held in the core, so their levels are left out of the gap.", "check_against_measurements": "This method missed its check: for six elements, differences between mean shifts were 0.32 V off, where 0.25 was allowed and predicting no change gives 0.44. That supports a large change's direction, and not its size. The other quantities are unchecked. Measured with Dy alone, in other stacks: about −0.25 V from a 1 nm cap, of which an unknown share reached the interface (Van Elshocht et al., Journal of Vacuum Science and Technology B 27, 209, 2009). No measured shift was compared for Zr.", "limits": "There is no silicon channel, gate metal or fixed charge, and the layer was put at the interface by hand. The potentials have no explicit long-range electrostatics. PET-MAD's energies favour large dipoles more than r²SCAN's do, so it probably exaggerates differences between layers. The slab's free faces can set its gap. The melt's height is fixed by an assumed volume for each oxide, which the added thickness mostly repeats.", "note": "This is one small glass. Its step scatters from glass to glass by 0.6 to 1.2 V, depending on the layer, so only the mean of many is a prediction. A state's shares are as our DFT code divides it among the atoms, and another division would give other shares.", "caution": "Some of these results are doubtful; see the notes after them.", "zero_of_the_shifts": "The blank only adds HfO₂ to HfO₂, which should shift nothing, yet its vacuum step lies 0.26 ± 0.05 V from that of the stack with no layer, for an unknown cause. So the zero of these shifts is unsure by about that much, and those from the blank were mostly more negative than the measured ones.", "threshold_shift_of_all_cells_V": {"mean": -0.361, "standard_error": 0.074, "cells": 127, "mean_from_the_stack_with_no_layer": -0.1}, "r2SCAN": {"vacuum_step_hafnia_less_silica_eV": -1.056, "slab_gap_eV": 4.345, "highest_filled_state_shares": {"Si": 0.01, "O": 0.94, "Hf": 0.0, "Zr": 0.03, "Dy": 0.03}, "lowest_empty_state_shares": {"Si": 0.0, "O": 0.41, "Hf": 0.58, "Zr": 0.0, "Dy": 0.01}, "threshold_shift_V": -0.549, "largest_force_left_eV_per_angstrom": 0.093, "dopants": {"Dy": {"effective_coordination_number": 5.43, "oxygen_bond_angstrom": 2.26, "share_of_its_oxygens_on_Si": 0.43, "share_of_its_oxygens_on_Hf": 0.57}, "Zr": {"effective_coordination_number": 4.74, "oxygen_bond_angstrom": 2.03, "share_of_its_oxygens_on_Si": 0.5, "share_of_its_oxygens_on_Hf": 0.3}}, "Si_O_Si_bridges": 40, "oxygens_on_one_Si": 16, "O_O_bonds": 0}, "structure_from_the_learned_potentials": {"cell_angstrom": [10.5, 10.5, 29.0], "elements": "Si Si O O Si O O Si O Si Si Si O O O O Si Si O O O O Si O O O O O Si O Si O O O O O Si O Si O Si O O O O O O O O O Si O Si Si Si Si O Si O O O O O Si Si O O O O O O Si O Hf O Hf O O O O O O O O O Hf O Hf Hf O O O O O O Hf Hf O Hf Hf O O O O O O Hf Hf O Hf Hf Hf O O Hf O Hf O O Hf O Hf O O Hf Hf O Hf O O O O O O Hf O O O O Hf O Hf O O Zr O O Dy O Dy O O Dy O O O Dy Dy Dy O O O O O Zr", "tags": "011000010001101000101101010110100101011010111000000101110001111011010101222121111121211212211212111121122221112122212222222212112221112211221111111111111111111111111", "positions_angstrom": [[4.136, 7.156, 6.288], [0.781, 9.3, 15.168], [9.021, 4.849, 15.38], [8.192, 3.64, 8.606], [0.783, 10.255, 5.94], [3.46, 0.611, 8.972], [5.888, 6.121, 8.506], [4.3, 6.451, 11.666], [10.328, 5.417, 7.884], [1.398, 2.364, 6.433], [1.23, 7.497, 5.859], [6.629, 7.96, 12.491], [9.649, 9.863, 11.318], [1.045, 3.868, 6.009], [2.768, 2.811, 10.166], [9.166, 0.664, 8.805], [3.33, 0.616, 7.364], [4.938, 7.411, 8.903], [5.818, 6.557, 12.26], [4.761, 0.127, 6.825], [5.84, 3.844, 13.138], [7.471, 7.918, 13.883], [5.347, 4.935, 7.484], [6.41, 1.395, 12.502], [4.253, 4.158, 8.393], [9.752, 8.929, 15.48], [7.31, 9.97, 7.041], [1.061, 6.232, 10.006], [9.242, 8.383, 10.903], [4.71, 5.647, 6.168], [8.734, 3.763, 10.131], [0.608, 2.029, 7.814], [0.932, 1.259, 5.304], [1.078, 0.828, 10.101], [3.703, 7.352, 7.846], [3.921, 5.041, 10.976], [5.804, 9.42, 7.109], [5.29, 2.906, 10.612], [7.738, 5.131, 16.277], [8.168, 1.87, 6.659], [10.442, 1.55, 9.198], [9.794, 10.191, 6.536], [1.021, 9.789, 13.644], [7.674, 3.377, 11.251], [3.25, 6.977, 12.757], [0.265, 6.257, 5.415], [1.03, 7.616, 7.488], [5.348, 8.243, 6.041], [2.071, 10.156, 6.958], [5.714, 8.797, 8.613], [7.937, 3.423, 7.032], [9.967, 2.68, 10.26], [8.584, 0.428, 7.283], [2.688, 1.184, 10.263], [4.069, 3.772, 9.995], [0.063, 5.892, 11.305], [6.418, 3.913, 6.856], [10.377, 4.962, 6.322], [2.784, 7.264, 5.431], [4.331, 7.506, 10.393], [10.071, 7.33, 11.868], [9.288, 5.202, 10.53], [5.094, 5.418, 18.358], [0.256, 6.779, 8.653], [6.299, 2.872, 11.895], [7.631, 8.173, 11.225], [2.973, 2.084, 6.735], [9.639, 7.823, 9.342], [0.846, 8.879, 5.088], [0.489, 4.977, 12.562], [8.918, 4.305, 6.078], [5.369, 3.662, 14.678], [3.631, 0.27, 23.848], [10.251, 7.268, 22.384], [6.117, 2.018, 22.084], [8.711, 5.42, 19.725], [6.115, 5.517, 22.091], [2.236, 7.243, 20.177], [6.707, 10.159, 15.457], [7.446, 3.757, 20.134], [10.138, 5.732, 18.288], [2.315, 3.836, 19.695], [0.866, 9.016, 22.092], [3.768, 10.299, 14.566], [0.863, 5.519, 22.097], [0.831, 7.306, 18.745], [2.224, 0.329, 19.905], [2.338, 2.019, 23.476], [5.644, 0.337, 13.971], [8.88, 3.767, 23.852], [8.84, 2.023, 21.888], [9.351, 2.389, 13.471], [10.089, 8.967, 18.321], [3.593, 2.025, 21.892], [10.027, 0.259, 20.186], [10.251, 3.768, 22.381], [3.354, 2.065, 19.678], [4.744, 9.267, 18.237], [8.77, 1.984, 19.763], [6.141, 0.312, 18.671], [6.116, 9.017, 22.089], [7.793, 4.673, 17.858], [9.981, 3.733, 20.159], [3.592, 9.016, 21.895], [3.629, 3.767, 23.85], [8.838, 5.517, 21.896], [2.337, 5.517, 23.481], [3.39, 9.055, 19.85], [4.767, 7.374, 20.042], [8.614, 8.916, 19.709], [2.337, 9.016, 23.479], [0.817, 0.288, 18.392], [8.88, 0.27, 23.842], [8.878, 7.268, 23.854], [7.586, 9.016, 23.477], [9.951, 7.275, 20.296], [10.254, 0.268, 22.375], [6.438, 3.766, 23.902], [3.588, 5.517, 21.894], [7.588, 2.019, 23.472], [3.628, 7.267, 23.849], [5.004, 0.268, 22.378], [6.441, 0.27, 23.902], [1.188, 3.766, 23.908], [3.476, 5.529, 19.716], [7.586, 5.516, 23.479], [7.251, 9.106, 17.928], [6.133, 3.618, 18.659], [1.191, 0.269, 23.902], [1.188, 7.27, 23.912], [6.438, 7.268, 23.904], [10.073, 1.883, 18.184], [4.771, 0.274, 20.252], [7.273, 6.725, 16.518], [5.0, 3.767, 22.377], [8.84, 9.014, 21.894], [4.751, 3.73, 20.239], [1.314, 4.056, 15.89], [0.866, 2.02, 22.089], [5.001, 7.266, 22.378], [4.841, 1.985, 18.275], [5.828, 7.364, 18.156], [7.492, 7.098, 19.494], [2.274, 5.898, 17.967], [10.444, 3.804, 14.134], [3.022, 0.459, 11.635], [1.416, 2.337, 13.794], [3.442, 9.217, 16.446], [5.481, 9.143, 12.749], [2.812, 5.964, 15.803], [7.327, 1.926, 18.275], [3.915, 4.285, 15.03], [0.105, 0.963, 12.439], [1.31, 10.464, 16.225], [2.2, 1.879, 17.845], [6.434, 4.248, 15.768], [0.784, 3.806, 18.097], [2.664, 2.247, 15.46], [3.035, 9.142, 12.8], [1.819, 8.014, 15.408], [7.51, 0.135, 20.075], [5.03, 2.081, 14.946], [2.119, 8.919, 18.226], [4.464, 7.324, 16.511], [7.855, 8.557, 15.692]]}, "structure_after_r2SCAN": {"cell_angstrom": [10.5, 10.5, 29.0], "elements": "Si Si O O Si O O Si O Si Si Si O O O O Si Si O O O O Si O O O O O Si O Si O O O O O Si O Si O Si O O O O O O O O O Si O Si Si Si Si O Si O O O O O Si Si O O O O O O Si O Hf O Hf O O O O O O O O O Hf O Hf Hf O O O O O O Hf Hf O Hf Hf O O O O O O Hf Hf O Hf Hf Hf O O Hf O Hf O O Hf O Hf O O Hf Hf O Hf O O O O O O Hf O O O O Hf O Hf O O Zr O O Dy O Dy O O Dy O O O Dy Dy Dy O O O O O Zr", "tags": "011000010001101000101101010110100101011010111000000101110001111011010101222121111121211212211212111121122221112122212222222212112221112211221111111111111111111111111", "positions_angstrom": [[4.136, 7.156, 6.288], [1.028, 9.046, 14.826], [9.254, 4.708, 14.891], [8.192, 3.64, 8.606], [0.783, 10.255, 5.94], [3.46, 0.611, 8.972], [5.888, 6.121, 8.506], [4.411, 6.251, 11.653], [10.328, 5.417, 7.884], [1.398, 2.364, 6.433], [1.23, 7.497, 5.859], [6.738, 7.74, 12.26], [9.524, 9.771, 11.239], [1.045, 3.868, 6.009], [2.754, 2.785, 10.141], [9.166, 0.664, 8.805], [3.33, 0.616, 7.364], [4.938, 7.411, 8.903], [5.962, 6.314, 12.106], [4.761, 0.127, 6.825], [5.909, 3.612, 12.906], [7.644, 7.793, 13.584], [5.347, 4.935, 7.484], [6.536, 1.162, 12.195], [4.253, 4.158, 8.393], [9.939, 8.92, 15.026], [7.31, 9.97, 7.041], [1.12, 6.257, 9.961], [9.232, 8.281, 10.806], [4.71, 5.647, 6.168], [8.812, 3.743, 10.087], [0.608, 2.029, 7.814], [0.932, 1.259, 5.304], [1.085, 0.76, 10.095], [3.703, 7.352, 7.846], [3.974, 4.89, 10.963], [5.804, 9.42, 7.109], [5.352, 2.759, 10.412], [8.016, 4.896, 15.846], [8.168, 1.87, 6.659], [10.462, 1.522, 9.188], [9.794, 10.191, 6.536], [1.315, 9.446, 13.284], [7.756, 3.291, 11.17], [3.451, 6.735, 12.846], [0.265, 6.257, 5.415], [1.03, 7.616, 7.488], [5.348, 8.243, 6.041], [2.071, 10.156, 6.958], [5.714, 8.797, 8.613], [7.937, 3.423, 7.032], [10.061, 2.7, 10.204], [8.584, 0.428, 7.283], [2.689, 1.17, 10.248], [4.1, 3.665, 9.941], [0.14, 5.857, 11.248], [6.418, 3.913, 6.856], [10.377, 4.962, 6.322], [2.784, 7.264, 5.431], [4.32, 7.413, 10.427], [10.09, 7.276, 11.8], [9.342, 5.184, 10.503], [5.469, 5.112, 17.87], [0.256, 6.779, 8.653], [6.385, 2.663, 11.671], [7.634, 7.946, 10.941], [2.973, 2.084, 6.735], [9.645, 7.805, 9.264], [0.846, 8.879, 5.088], [0.705, 4.914, 12.405], [8.918, 4.305, 6.078], [5.574, 3.362, 14.456], [4.055, -0.049, 23.316], [10.675, 6.948, 21.852], [6.541, 1.699, 21.552], [9.102, 5.122, 19.213], [6.538, 5.198, 21.56], [2.63, 6.936, 19.643], [6.763, 9.879, 15.295], [7.846, 3.425, 19.604], [10.511, 5.441, 17.768], [2.723, 3.521, 19.244], [1.289, 8.697, 21.56], [3.956, 10.103, 14.17], [1.287, 5.2, 21.566], [1.227, 7.003, 18.2], [2.632, 0.033, 19.445], [2.762, 1.7, 22.944], [5.857, 0.089, 13.699], [9.303, 3.448, 23.321], [9.264, 1.704, 21.357], [9.51, 2.115, 13.38], [10.456, 8.661, 17.788], [4.017, 1.706, 21.36], [10.429, -0.064, 19.673], [10.674, 3.449, 21.849], [3.772, 1.754, 19.177], [5.122, 8.935, 17.73], [9.134, 1.683, 19.234], [6.534, 0.012, 18.094], [6.539, 8.698, 21.557], [8.183, 4.414, 17.394], [10.383, 3.436, 19.642], [4.015, 8.697, 21.364], [4.053, 3.448, 23.319], [9.261, 5.198, 21.364], [2.761, 5.198, 22.949], [3.782, 8.763, 19.349], [5.157, 7.059, 19.553], [9.012, 8.601, 19.201], [2.76, 8.697, 22.948], [1.197, -0.0, 17.951], [9.303, -0.049, 23.311], [9.302, 6.949, 23.322], [8.01, 8.697, 22.945], [10.361, 6.97, 19.764], [10.678, -0.051, 21.844], [6.862, 3.447, 23.37], [4.012, 5.198, 21.362], [8.012, 1.7, 22.941], [4.052, 6.948, 23.317], [5.427, -0.051, 21.846], [6.864, -0.049, 23.37], [1.612, 3.447, 23.376], [3.847, 5.214, 19.199], [8.009, 5.197, 22.947], [7.641, 8.765, 17.477], [6.517, 3.306, 18.126], [1.614, -0.05, 23.37], [1.612, 6.951, 23.38], [6.862, 6.949, 23.373], [10.452, 1.589, 17.693], [5.196, -0.036, 19.71], [7.542, 6.47, 16.066], [5.424, 3.448, 21.845], [9.264, 8.695, 21.362], [5.167, 3.401, 19.712], [1.53, 3.747, 15.48], [1.29, 1.7, 21.557], [5.424, 6.946, 21.846], [5.226, 1.675, 17.743], [6.16, 7.033, 17.698], [7.872, 6.788, 19.006], [2.635, 5.556, 17.47], [10.69, 3.563, 13.852], [3.161, 0.419, 11.544], [1.626, 2.095, 13.402], [3.779, 8.885, 15.998], [5.599, 8.914, 12.471], [3.034, 5.718, 15.246], [7.718, 1.63, 17.722], [4.127, 3.934, 14.827], [0.198, 0.675, 12.365], [1.621, 10.248, 15.789], [2.572, 1.594, 17.395], [6.709, 3.936, 15.473], [1.171, 3.515, 17.689], [2.894, 1.889, 15.073], [3.278, 8.963, 12.378], [1.925, 7.722, 15.219], [7.915, -0.154, 19.506], [5.29, 1.778, 14.695], [2.488, 8.671, 17.765], [4.723, 6.984, 16.032], [8.116, 8.377, 15.392]]}, "notes_on_the_results": {"known_limit": "Where our DFT code holds a lanthanide's 4f shell in the core, it uses pslibrary's PAW files with an added f projector. That projector was set by agreement with VASP, so a repeat in VASP isn't wholly independent. "}, "run_times": ["melt and quench of 2 cells with the learned potential PET-MAD, 64 runs (165 atoms): 3,005 to 5,240 s each on 4 vCPUs (AMD EPYC).", "r²SCAN relaxation in our DFT code, 128 runs (165 atoms): 149 to 958 s each on 16 vCPUs (AMD EPYC, Intel Xeon).", "HSE06 single point in our DFT code, 4 runs (165 atoms): 611 to 1,019 s each on 16 vCPUs (AMD EPYC, Intel Xeon)."]}